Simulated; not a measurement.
{"formula": "MnIr", "space_group": "P4/mmm", "property": "magnetocrystalline anisotropy and orbital moments", "method": {"name": "r²SCAN with spin–orbit coupling, in the projected form, by second variation, summed by tetrahedra", "program": "dft", "known_error": "On 20 ferromagnetic metals in our tests, given their measured structures and orders, it had the measured easy direction for 16 and the anisotropy constant within a factor of two for 10, but another order can reverse its sign. r²SCAN has no unique form for spins that can tilt. On 60 random magnets with small cells, in the DFT code but with smearing, older PAW data and coarser k-meshes, the spin–orbit part in its multicollinear form, which we trust less, differed from the projected form's by a median of 21%, and had the other sign for 6. In the projected form, second variation came within 10% of self-consistent runs for 56 of the 58 of those that had both."}, "notes": ["In the calculated order, spins are opposed in all of the Mn–Mn pairs at 2.74 Å and in none at 3.61 Å. The real crystal's pattern can be another.", "With so heavy an element, second variation can be a third off a self-consistent result.", "The anisotropy is for 0 K, and includes the dipolar energy. We haven't tested the orbital moments against measurements.", "The remaining notes are on the crystal's structure and ground state.", "r²SCAN can give a metal moments that are too large, or that the real one lacks, and can choose the wrong order.", "r²SCAN's large moments on Mn made several metals' volumes over 5% too large in our tests."], "values": {"anisotropy_constant_MJ_per_m3": -22.3, "anisotropy_energy_meV_per_magnetic_atom": -3.8, "easy_plane_at_right_angles_to": "c", "direction_is_clear_of_the_k_point_error": true, "orbital_moments_μB": {"spins along c": {"Mn": 0.048}, "spins along a": {"Mn": 0.069}}}, "structure": {"cell": {"a": 2.739, "c": 3.613}, "sites": [["Mn", "1a", 0, 0, 0], ["Ir", "1d", 0.5, 0.5, 0.5]], "relaxed_in": "r²SCAN", "starting_structure": "a measured one from the Crystallography Open Database"}, "ground_state": {"method": "r²SCAN", "program": "dft", "energy_above_hull_meV_per_atom": 0, "magnetic_order": "antiferromagnetic"}, "notes_on_the_results": {"notes": ["Spin–orbit coupling is added to the collinear state by second variation. In r²SCAN the spin moments within atomic spheres are Mn ±3.43 μB.", "The spins lie in the plane at right angles to c. Along c they cost 3.77 meV per magnetic atom more, so K = −22.26 MJ/m³, to within about 0.51 from the k-points and how they are summed.", "In meV per magnetic atom, the energy along a less that along c is made of −3.86 from spin–orbit coupling in second variation with smearing, +0.02 from removing the smearing and +0.08 from the dipolar fields between the atoms (without a sample's shape). Half the change in each element's spin–orbit energy is Mn −0.03, Ir −3.79. That splits what two elements cause together equally between them, and would add up to the first part if second order were exact.", "Orbital moments are means over a site's atoms, projected on orthogonalised (Löwdin) atomic orbitals, in second variation, and positive where parallel to the atom's spin.", "The dipolar part is summed over the spin density of the run without spin–orbit coupling. It leaves out each atom's field on itself, taking an atom to be all the points that lie nearest to it.", "In its projected form, r²SCAN sees the spin density only along the direction that is being tested, so a tilt of the spins away from that direction has no exchange field.", "The finest k-mesh has 5,488 points. The directions' energies are summed on it by tetrahedra, which have no smearing but converge more slowly with the k-mesh. The density, the spin and orbital moments and the elements' shares have a Gaussian smearing of 0.1 eV. The PAW data and the cutoff, of 627 eV, are the defaults of the DFT code."]}, "run_times": {"this_property": ["r²SCAN single point (4 atoms, 686 k-points, spin-polarised): 8 s on 4 vCPUs (Intel Xeon).", "NumPy and SciPy, dipolar sum over the spin density: 1 s on 4 vCPUs (Intel Xeon).", "r²SCAN single point with force-theorem magnetic anisotropy, continued from the converged state (4 atoms, 686 k-points, 5,488-point k-mesh for the non-self-consistent bands, spin-polarised): 75 s on 4 vCPUs (Intel Xeon).", "Together these used 5.6 vCPU-minutes."]}}